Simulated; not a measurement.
{"formula": "BaInAsO", "space_group": "Pmc2_1", "property": "Seebeck coefficient against doping and temperature", "of": {"carriers": "electrons"}, "method": {"name": "Boltzmann equation at a constant relaxation time, on r²SCAN's bands with spin–orbit coupling and without rVV10", "program": "The DFT code and BoltzTraP2 26.3.1", "known_error": "In our tests on 18 doped crystals with gaps under 1 eV in r²SCAN, it missed 76 measured coefficients by 24 μV/K in the median, and nine in ten by under 100."}, "notes": ["BoltzTraP2 interpolated the bands from 358 k-points that symmetry leaves distinct, and misses further points near the edges by about 1 meV.", "Each mass is that of one parabolic band with as many electrons and the same conductivity or Seebeck coefficient. Those are of the electrons alone, and count the undoped crystal's own among them.", "The values without an axis are for grains of all orientations side by side.", "While one sign of carrier conducts, the coefficient depends on how the relaxation time changes with energy, and not on its length. The second set of values has scattering in proportion to the density of states, which in doped crystals missed measurements by more, nearly always falling short, and sometimes had the wrong sign.", "Doping only moves the Fermi level in the static crystal's bands, which is crude at 10²¹ per cm³. Phonon drag and polarons are left out, and whether the crystal can be so doped or so heated isn't calculated.", "The remaining notes are on the crystal's structure and ground state.", "The gap of an oxide of Zn, Cd, In or tetravalent Sn in r²SCAN+rVV10 is often half the real one."], "caution": "Some of these results are doubtful; see the notes after them.", "values": {"net_doping_per_cm3": [1e+18, 1e+19, 1e+20, 1e+21], "seebeck_coefficient_microvolt_per_K": {"300 K": [-349, -166, -50, null], "600 K": [-440, -251, -96, null], "900 K": [-296, -302, -137, null]}, "seebeck_coefficient_with_scattering_by_density_of_states_microvolt_per_K": {"300 K": [-296, -121, -25, null], "600 K": [-386, -196, -54, null], "900 K": [-371, -244, -81, null]}, "seebeck_coefficient_by_axis_microvolt_per_K": {"a": {"300 K": [-351, -167, -51, null], "600 K": [-445, -253, -98, null], "900 K": [-438, -309, -139, null]}, "b": {"300 K": [-346, -162, -46, null], "600 K": [-436, -244, -90, null], "900 K": [-430, -297, -128, null]}, "c": {"300 K": [-344, -162, -49, null], "600 K": [-420, -247, -95, null], "900 K": [184, -269, -135, null]}}, "conductivity_over_relaxation_time_1e18_per_ohm_m_s": {"300 K": [0.11, 1.1, 9.5, null], "600 K": [0.1, 1.0, 9.3, null], "900 K": [0.18, 0.98, 9.0, null]}, "conductivity_over_relaxation_time_by_axis_1e18_per_ohm_m_s": {"a": {"300 K": [0.22, 2.2, 20, null], "600 K": [0.22, 2.1, 20, null], "900 K": [0.34, 2.1, 19, null]}, "b": {"300 K": [0.065, 0.63, 5.1, null], "600 K": [0.059, 0.58, 4.9, null], "900 K": [0.089, 0.54, 4.7, null]}, "c": {"300 K": [0.04, 0.39, 3.3, null], "600 K": [0.038, 0.36, 3.2, null], "900 K": [0.12, 0.35, 3.1, null]}}, "undoped_seebeck_coefficient_microvolt_per_K": {"600 K": -216, "900 K": -154}, "undoped_seebeck_coefficient_with_scattering_by_density_of_states_microvolt_per_K": {"600 K": -533, "900 K": -371}, "undoped_seebeck_coefficient_by_axis_microvolt_per_K": {"a": {"600 K": -591, "900 K": -441}, "b": {"600 K": -575, "900 K": -437}, "c": {"600 K": 481, "900 K": 384}}, "undoped_conductivity_over_relaxation_time_1e18_per_ohm_m_s": {"600 K": 0.0094, "900 K": 0.14}, "undoped_conductivity_over_relaxation_time_by_axis_1e18_per_ohm_m_s": {"a": {"600 K": 0.014, "900 K": 0.22}, "b": {"600 K": 0.004, "900 K": 0.057}, "c": {"600 K": 0.0099, "900 K": 0.15}}, "undoped_carriers_of_each_sign_per_cm3": {"600 K": 6.3e+16, "900 K": 1e+18}, "fermi_level_above_the_conduction_band_bottom_eV": {"300 K": [-0.04, 0.04, 0.22, null], "600 K": [-0.13, -0.01, 0.2, null], "900 K": [-0.22, -0.07, 0.18, null]}, "conductivity_mass_in_electron_masses": {"300 K": [0.26, 0.26, 0.3, null], "600 K": [0.27, 0.28, 0.3, null], "900 K": [0.29, 0.29, 0.31, null]}, "seebeck_mass_in_electron_masses": {"300 K": [0.32, 0.33, 0.36, null], "600 K": [0.34, 0.34, 0.37, null], "900 K": [0.36, 0.36, 0.39, null]}, "highest_power_factor_over_relaxation_time_1e10_W_per_m_K2_s": {"300 K": 3.1, "600 K": 8.9, "900 K": 18}, "doping_at_that_power_factor_per_cm3": {"300 K": 2e+19, "600 K": 6e+19, "900 K": 5e+20}, "seebeck_coefficient_at_that_power_factor_microvolt_per_K": {"300 K": -130, "600 K": -125, "900 K": -71}, "with_a_coefficient_of_at_least_100_microvolt_per_K": {"highest_power_factor_over_relaxation_time_1e10_W_per_m_K2_s": {"900 K": 17}, "doping_at_that_power_factor_per_cm3": {"900 K": 2e+20}, "seebeck_coefficient_at_that_power_factor_microvolt_per_K": {"900 K": -110}}, "gap_of_these_bands_eV": 0.65}, "structure": {"cell": {"a": 4.425, "b": 7.638, "c": 6.574}, "sites": [["Ba", "2a", 0, 0.237, 0], ["In", "2b", 0.5, 0.3653, 0.4239], ["As", "2a", 0, 0.1992, 0.5032], ["O", "2b", 0.5, 0.3933, 0.0884]], "relaxed_in": "r²SCAN+rVV10", "starting_structure": "a calculated one from the Open Quantum Materials Database"}, "ground_state": {"method": "r²SCAN+rVV10", "program": "dft", "energy_above_hull_meV_per_atom": 83, "magnetic_order": "none"}, "notes_on_the_results": {"notes": ["The undoped crystal's own electrons and holes change the coefficient by 10 μV/K or more up to 10¹⁸ per cm³ at 900 K, and the second set's often at heavier doping and lower temperature too. Those values hang on the gap, and on giving electrons and holes the same relaxation time. r²SCAN usually makes a gap too narrow. HSE06 gives these bands a gap of 1.08 eV.", "The bands have a gap of 0.65 eV, against a gap of 0.66 eV without spin–orbit coupling.", "Within 0.3 eV of their bottom, the conduction bands have minima at Γ (one valley).", "The undoped values hang on the gap, and the coefficient above all on the assumption that electrons and holes have the same relaxation time. At 600 K they hold only for a perfect crystal, since a real one's defects can outnumber so few carriers. At 300 K the gap is too wide for the sums to give them.", "A null Seebeck coefficient at one doping is where the Fermi level would lie over 0.5 eV beyond the gap, which wasn't calculated.", "The highest power factor is sought among the dopings of 10¹⁷ to 10²¹ per cm³ that give the coefficient the carriers' own sign, and leave the Fermi level within 0.5 eV of the gap. At 900 K it is still rising at one of those limits. At 900 K its coefficient is under 100 μV/K in size, so the carriers' own conduction of heat would leave a poor thermoelectric."]}, "run_times": {"this_property": ["r²SCAN single point, 2 runs (8 atoms): 10 s (54 k-points) and 21 s (168 k-points) on 4 vCPUs (AMD EPYC).", "r²SCAN single point with band energies (8 atoms, 108 k-points, bands at 117 k-points): 15 s on 16 vCPUs (AMD EPYC).", "r²SCAN single point with band energies (8 atoms, 108 k-points, bands at 8 k-points): 18 s on 4 vCPUs (AMD EPYC).", "r²SCAN+SOC single point with band energies, 4 runs (8 atoms, 90 k-points): from 23 s (bands at 40 k-points) to 93 s (bands at 165 k-points) on 16 vCPUs (Intel Xeon), summing to 3.7 min.", "BoltzTraP2, band interpolation and Boltzmann transport (8 atoms, 10 bands, 358 irreducible k-points): 10 s on 4 vCPUs (AMD EPYC).", "BoltzTraP2, band interpolation and search for valleys (8 atoms, 10 bands, 358 irreducible k-points): 8 s on 4 vCPUs (AMD EPYC).", "Together these used 68 vCPU-minutes."]}}